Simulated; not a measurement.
{"formula": "LiPb2SbSe4", "space_group": "Imma", "property": "orbital make-up of the electronic states", "method": {"name": "r²SCAN+rVV10, with Löwdin's projections of the states", "program": "our DFT code", "known_error": "In our tests on 61 crystals, our DFT code and VASP agreed within 0.05 eV on a centre and 1 point on a share nine times in ten, but another choice of orbitals often changes a share by 10 to 60% of itself, and typically moves a centre by 0.1 eV, or by 0.3 for an early metal's d and 0.7 for a metal's p."}, "notes": ["Our DFT code projects the states on free atoms' orbitals, made orthogonal by Löwdin's method, and our own script averages over energy, so counts and shares are approximate.", "A shell's centre is the mean energy of the middle 80% of its filled states, over all its element's atoms, and its marks are the means around their 10% and 90% points. Its count includes its share of the bonds, so a formally empty shell has one too.", "Energies are from the Fermi level, and states are counted down to −17 eV. A shell may have gaps between its marks, so its centre is a mean and needn't be a level. Weight in a distant band can pull a mark far out, and the centre too.", "Densities of states are of both spins, and are converged to about 5%, except beside narrow peaks and in dips. Those at the Fermi level are averaged over about 0.1 eV, so beside a steep edge they take in its tail.", "The rest of the states lies in shells that aren't named, such as most elements' outer s, or in no orbital, as between the atoms. Most metals' empty p shells aren't projected on, so their neighbours' counts and shares take in part of that weight.", "These states are calculated without spin–orbit coupling, which would split Pb 6p, Sb 5p and Se 4p.", "The remaining notes are on the crystal's structure and ground state.", "The ground state's two gaps alone don't show whether spin–orbit coupling has inverted the bands."], "caution": "The crystal's structure or ground state is in some doubt; see the notes after the results.", "structure": {"cell": {"a": 8.332, "b": 8.434, "c": 11.708}, "sites": [["Li", "4a", 0, 0, 0], ["Pb", "4b", 0, 0, 0.5], ["Pb", "4c", 0.25, 0.25, 0.25], ["Sb", "4d", 0.25, 0.25, 0.75], ["Se", "8h", 0, 0.0126, 0.7618], ["Se", "8i", 0.2346, 0.25, 0.9933]], "relaxed_in": "r²SCAN+rVV10", "starting_structure": "a calculated one from the Alexandria database"}, "values": {"filled_shells": {"Pb 6s": {"electrons_per_atom": 1.9, "centre_eV": -7.68, "lower_mark_eV": -10.0, "upper_mark_eV": -1.8}, "Pb 6p": {"electrons_per_atom": 1.6, "centre_eV": null, "lower_mark_eV": null, "upper_mark_eV": -1.7}, "Sb 5s": {"electrons_per_atom": 1.9, "centre_eV": -8.84, "lower_mark_eV": -12.8, "upper_mark_eV": -1.6}, "Sb 5p": {"electrons_per_atom": 2.4, "centre_eV": null, "lower_mark_eV": null, "upper_mark_eV": -2.2}, "Se 4p": {"electrons_per_atom": 4.6, "centre_eV": -2.77, "lower_mark_eV": -5.8, "upper_mark_eV": -1.1}}, "states_at_the_fermi_level_per_eV_per_atom": 0.002, "mean_states_per_eV_per_atom_in_ranges_from_the_fermi_level": {"−1.5 to 0 eV": 0.39, "−0.3 to 0 eV": 0.01, "0 to 0.3 eV": 0.013, "0 to 1.5 eV": 0.21}, "shares_at_the_fermi_level_percent": {"Sb 5p": 30, "Pb 6p": 27, "Se 4p": 22, "Sb 5s": 3, "Pb 6s": 3, "the rest": 14}, "states_at_the_fermi_level_per_eV_per_atom_of_its_element": {"Pb 6s": 0.0, "Pb 6p": 0.002, "Sb 5s": 0.001, "Sb 5p": 0.004, "Se 4p": 0.001}}, "ground_state": {"method": "r²SCAN+rVV10", "program": "our DFT code", "energy_above_hull_meV_per_atom": 30, "magnetic_order": "none"}, "notes_on_the_results": {"notes": ["Part of Pb 6p lies far down, among the s bands, which pull its lower mark down to −13.1 eV, and can pull its centre too, which comes out at −4.37 eV, so neither is given as a value.", "Part of Sb 5p lies far down, among the s bands, which pull its lower mark down to −11.3 eV, and can pull its centre too, which comes out at −4.68 eV, so neither is given as a value.", "Within 1.5 eV of the Fermi level the density of states, per eV and atom and averaged over about 0.1 eV, is highest (0.80) at −1.45 eV. Within 1.5 eV of the Fermi level it is lowest (0.001) at −0.05 eV.", "The remaining notes are on the crystal's structure and ground state.", "The ground state's bands, in r²SCAN+rVV10, touch or overlap only slightly, and that functional can close a real gap."]}, "run_times": {"this_property": ["Our DFT code, r²SCAN+rVV10 single point with density of states (16 atoms, 6×6×6 k-mesh, 11×11×11 k-mesh for the density of states): 1.8 min on 16 vCPUs (Intel Xeon)."]}}